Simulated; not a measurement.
{"formula": "Mg3Sn2O7", "space_group": "Cmc2_1", "property": "Seebeck coefficient against doping and temperature", "of": {"carriers": "holes"}, "method": {"name": "Boltzmann equation at a constant relaxation time, on r²SCAN's bands with spin–orbit coupling", "program": "The DFT code and BoltzTraP2 26.3.1", "known_error": "In our only tests with gaps over 1 eV in r²SCAN, on three oxides and TiCoSb, whose gaps reach 2.2 eV, it fell short of all 14 measured coefficients, typically by a third. Our checks add no k-points between the lines that a note describes, so a value can occasionally be off by several times what they show, above all where many bands cross near an edge, as in a supercell."}, "notes": ["Each mass is that of one parabolic band with as many holes and the same conductivity or Seebeck coefficient.", "The values without an axis are for grains of all orientations side by side.", "While one sign of carrier conducts, the coefficient depends on how the relaxation time changes with energy, and not on its length. The second set of values has scattering in proportion to the density of states, which in doped crystals missed measurements by more, nearly always falling short, and sometimes had the wrong sign.", "Doping only moves the Fermi level in the static crystal's bands, which is crude at 10²¹ per cm³. Phonon drag and polarons are left out, and whether the crystal can be so doped or so heated isn't calculated.", "The remaining notes are on the crystal's structure and ground state.", "The gap in r²SCAN is typically 20 to 30% too narrow, by our tests."], "caution": "Some of these results are doubtful; see the notes after them.", "structure": {"cell": {"a": 18.393, "b": 5.312, "c": 5.421}, "sites": [["Mg", "4a", 0, 0.2394, 0], ["Mg", "8b", 0.2002, 0.2651, 0.0958], ["Sn", "8b", 0.1054, 0.2523, 0.5374], ["O", "4a", 0, 0.1225, 0.625], ["O", "8b", 0.077, 0.411, 0.2026], ["O", "8b", 0.1371, 0.0691, 0.8491], ["O", "8b", 0.2075, 0.3806, 0.4626]], "relaxed_in": "r²SCAN", "starting_structure": "a calculated one from the Alexandria database"}, "values": {"net_doping_per_cm3": [1e+18, 1e+19, 1e+20, 1e+21], "seebeck_coefficient_microvolt_per_K": {"300 K": [783, 585, 387, 196], "600 K": [859, 661, 462, 266], "900 K": [898, 700, 502, 304]}, "seebeck_coefficient_with_scattering_by_density_of_states_microvolt_per_K": {"300 K": [722, 524, 326, 141], "600 K": [823, 625, 427, 234], "900 K": [878, 679, 481, 286]}, "seebeck_coefficient_by_axis_microvolt_per_K": {"a": {"300 K": [796, 598, 400, 208], "600 K": [879, 681, 482, 286], "900 K": [924, 725, 527, 330]}, "b": {"300 K": [820, 622, 424, 230], "600 K": [876, 678, 479, 281], "900 K": [901, 703, 504, 306]}, "c": {"300 K": [764, 565, 368, 176], "600 K": [840, 642, 443, 247], "900 K": [883, 684, 486, 289]}}, "conductivity_over_relaxation_time_1e18_per_ohm_m_s": {"300 K": [0.0037, 0.037, 0.36, 3.2], "600 K": [0.0022, 0.022, 0.22, 2.1], "900 K": [0.0017, 0.017, 0.17, 1.6]}, "conductivity_over_relaxation_time_by_axis_1e18_per_ohm_m_s": {"a": {"300 K": [0.0021, 0.021, 0.21, 1.9], "600 K": [0.0014, 0.014, 0.14, 1.4], "900 K": [0.0012, 0.012, 0.12, 1.2]}, "b": {"300 K": [0.0026, 0.026, 0.26, 2.5], "600 K": [0.002, 0.02, 0.2, 1.9], "900 K": [0.0016, 0.016, 0.16, 1.5]}, "c": {"300 K": [0.0063, 0.063, 0.62, 5.2], "600 K": [0.0032, 0.032, 0.32, 3.0], "900 K": [0.0023, 0.023, 0.23, 2.2]}}, "fermi_level_below_the_valence_band_top_eV": {"300 K": [-0.18, -0.12, -0.06, 0.0], "600 K": [-0.42, -0.3, -0.18, -0.06], "900 K": [-0.68, -0.5, -0.32, -0.14]}, "conductivity_mass_in_electron_masses": {"300 K": [7.7, 7.7, 7.8, 8.8], "600 K": [13, 13, 13, 13], "900 K": [17, 17, 17, 17]}, "seebeck_mass_in_electron_masses": {"300 K": [9.4, 9.4, 9.4, 9.3], "600 K": [8.5, 8.5, 8.5, 8.3], "900 K": [7.7, 7.7, 7.7, 7.6]}, "highest_power_factor_over_relaxation_time_1e10_W_per_m_K2_s": {"300 K": 12, "600 K": 15, "900 K": 15}, "doping_at_that_power_factor_per_cm3": {"300 K": 1e+21, "600 K": 1e+21, "900 K": 1e+21}, "seebeck_coefficient_at_that_power_factor_microvolt_per_K": {"300 K": 196, "600 K": 266, "900 K": 304}, "gap_of_these_bands_eV": 3.28}, "ground_state": {"method": "r²SCAN", "program": "dft", "energy_above_hull_meV_per_atom": 70, "magnetic_order": "none"}, "notes_on_the_results": {"notes": ["The holes are so heavy that they may hop rather than move in bands, which the calculation assumes.", "The bands have a gap of 3.28 eV, against a gap of 3.28 eV without spin–orbit coupling.", "Within 0.3 eV of their top, the valence bands have maxima at a point near k = (0.99, 0.07, 0.19) (2 valleys, in one spin–orbit branch), at a point near k = (1, 0, 0.19) (2 valleys, in one spin–orbit branch), at the zone-boundary point k = (0.5, 0.5, 0.5) (one valley, 0.06 eV lower), at a point near k = (0, 0, 0.21) (2 valleys, in one spin–orbit branch, 0.06 eV lower) and further off at other points. Here k is in the reciprocal axes of the conventional cell. Valleys with a barrier of under 15 meV between them count as one. Where the coupling parts the spins, a valley that is named for a point may lie beside it. Where two bands cross, the interpolation can make the crossing look like a valley.", "The sums count the calculated bands' states within 1.2 eV of the band edges, with BoltzTraP2's limit on the Fermi function's argument (fd._FD_XMAX) set to 60. For the second set, our script finds the mean squared velocity at each energy in bins of 0.005 meV, on up to eight randomly shifted k-meshes.", "BoltzTraP2 interpolated the bands from 260 k-points that symmetry leaves distinct, and misses further points near the edges by about 1 meV. The crystal's lattice planes lie up to 9.2 Å apart, so each k-point near a band edge was put on a line of 12 across the zone, at right angles to those planes. As a check, the sums were repeated with lines of half as many, and with a Fourier series that is smoother from one line to the next, each time with other random shifts. That changes the given tables of Seebeck coefficients and conductivities by 4% or less, with a coefficient's size taken as at least 86 μV/K and at most 500.", "The highest power factor is sought among the dopings of 10¹⁷ to 10²¹ per cm³ that give the coefficient the carriers' own sign, and leave the Fermi level within 0.5 eV of the gap. At 300, 600 and 900 K it is still rising at one of those limits."]}, "run_times": {"this_property": ["r²SCAN+SOC single point with band energies, 3 runs (24 atoms, 36 k-points): from 14 s (bands at 21 k-points) to 30 s (bands at 66 k-points) on 16 vCPUs (AMD EPYC), summing to 65 s.", "r²SCAN+SOC single point with band energies (24 atoms, 36 k-points, bands at 179 k-points): 10 min on 16 vCPUs (Intel Xeon).", "BoltzTraP2, band interpolation and Boltzmann transport, 3 runs (24 atoms, 38 bands): from 25 s (177 irreducible k-points) to 33 s (260 irreducible k-points) on 4 vCPUs (AMD EPYC), summing to 88 s.", "BoltzTraP2, band interpolation and search for valleys (24 atoms, 38 bands, 87 irreducible k-points): 5 s on 4 vCPUs (AMD EPYC).", "Together these used 3.2 vCPU-hours."]}}